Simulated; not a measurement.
{"title": "On amorphous AlF₃, one Al atom takes 2 Me₂amd in exchange for the surface's halide", "sort": "ligand exchange", "process": "A model of a step in thermal atomic layer etching. Materials and reagents are varied systematically, so this pair needn't be a known or workable etch.", "surface": "amorphous AlF₃. The reacting atom is one of the top Al atoms, chosen for its low coordination. It starts with 5 F as neighbours, of which 1 F is terminal.", "notation": "Each energy is that of its equation's right side less the left, so it's negative where energy is released. What isn't in square brackets is a gas. Me₂amd is N,N'-dimethylacetamidinate.", "series": [{"series": "On fluorides and fluorinated surfaces, a metal atom takes 2 Me₂amd in exchange for the surface's halide", "what_changes": "the surface", "here": "amorphous AlF₃"}, {"series": "On surfaces of AlF₃, a metal atom takes 2 Me₂amd in exchange for the surface's halide", "what_changes": "the face or the site", "here": "amorphous AlF₃"}, {"series": "On amorphous AlF₃, one Al atom takes 2 of an anionic ligand in exchange for the surface's halide", "what_changes": "the ligand", "here": "Me₂amd"}, {"series": "On amorphous AlF₃, one Al atom takes one Me₂amd after another", "what_changes": "their number", "here": 2}], "method": {"slab": "The slab is the lowest of 16 melts that were quenched within about 25 ps by the learned potential PET-MAD with D3(BJ). Both its sides were relaxed in r²SCAN+rVV10 before its lowest atoms were held. For this record DFT relaxed all but the 46 held atoms of the slab's 104 (Al₂₆F₇₈), in a periodic cell of 11.80 by 11.80 Å at 90° (1.39 nm²) that is 30 Å high.", "dft": "Plane-wave PAW DFT in our DFT code, with a cutoff of 570 eV (around which the plane waves fade out), the Γ point alone, Gaussian smearing of 0.02 eV and a dipole correction. Each gas is one molecule in a box, at the same cutoff. Structures were converged on r²SCAN+rVV10's own forces, to 0.03 eV/Å unless a doubt says otherwise, by our optimiser, in which a learned potential only chooses the next point. Each energy is then a single point with a search for lower electronic states, magnetic ones included. The values in HSE06-D3(BJ), rev-vdW-DF2, RPBE and ωB97M-V are such single points on r²SCAN+rVV10's structures, and not those methods' own minima or saddles. RPBE has no dispersion term, so can put a state that dispersion binds, as it does a large adsorbed molecule, far too high.", "search": "Each changed surface was searched with the potential PET-MAD-S 1.6, learned from r²SCAN without spin, with D3(BJ) added, in 144 to 624 relaxations from random starts, short hot dynamics, ligands placed anew and hops of anions. Only forms in which every ligand is whole and bonded to the reacting atom, and no other metal atom has moved by over 1.6 Å, were counted. Those counts include a deeper search, from new starts and with more moves of anions, for the surface with 2 Me₂amd on its Al atom and 2 F fewer and the surface without its Al atom and 3 F. The vacancy was also searched without the limit on moves, which gained 0.1 eV at most. Molecules' shapes and spins were searched with the learned potential OrbMol-v2. DFT relaxed the lowest one or few of each, and its own lowest is given. A lower form may exist."}, "known_errors": ["This sort missed our check against the temperatures at which chlorosilanes and TiCl₄ begin to etch fluoride powders, which tests only an order. Over 17 cases, the energy of an atom's whole removal from one flat face in r²SCAN+rVV10 put 28 of 38 like pairs (74%) in the measured order, where the mark was 75% and chance gives 50%. Those cases rest on seven slabs, and no other ligand or sort of surface was tested.", "A search with twice the effort and another seed led DFT to a form of one of the changed surfaces over 0.1 eV lower in 11 of 46 repeated cases (by up to 1.33 eV). Those repeats were made without any deeper search. On halides, slabs with 1.5 to 2.1 times the atoms changed 12 cases' energies by 0.076 eV on average (2.1% of their mean size), and by at most 0.22. VASP, on the same structures and where it found the same total moments, changed 26 cases' energies by 0.035 eV on average (1.3% of their mean size), and by at most 0.18. A finer k-mesh changed 24 cases' energies by 0.007 eV on average (0.2% of their mean size), and by at most 0.08.", "With two or more ligands on the atom, one search alone can miss a far lower form. ", "Molecules and crystals passed our check of the changes between like cases, against measured or tabulated enthalpies, which include the vibrations that these energies lack. r²SCAN+rVV10's mean errors, with their shares of the enthalpies' mean size, were 0.17 eV (5%) for 19 sublimations of halides, 0.10 eV (9%) for 13 gaseous dimers and adducts, 0.31 eV (33%) for 9 gas reactions that each exchange two to four F for Cl (half of it from InF₃ alone) and 0.33 eV (35%) for 4 reactions that form gaseous acetylacetonates. In the first two groups its values mostly lie above the enthalpies. On r²SCAN+rVV10's structures the four shares were 4, 8, 50 and 52% in HSE06-D3(BJ); 11, 10, 39 and 46% in rev-vdW-DF2; 43, 42, 41 and 53% in RPBE; 4, 5, 35 and 24% in ωB97M-V.", "Energies are electronic ones, extrapolated to no smearing, with no zero-point, thermal or entropy terms and no spin–orbit coupling. They hold for this slab and coverage, and the slab's size wasn't varied for this case.", "These are differences between minima. No barrier was calculated, nor any decomposition of the ligands, and each gas is the one written molecule, though some would condense or form larger ones."], "doubts": ["An amorphous surface has many unlike sites, and this is one site of one small model."], "values": [{"quantity": "energy to take up the last ligand from its acid", "definition": "[the surface with 1 Me₂amd on its Al atom and 1 F fewer] + H(Me₂amd) → [the surface with 2 Me₂amd on its Al atom and 2 F fewer] + HF", "eV": {"r²SCAN+rVV10": 0.0, "HSE06-D3(BJ)": -0.16, "rev-vdW-DF2": 0.01, "RPBE": 1.2, "ωB97M-V": -0.13}, "agreement": "The 4 methods with dispersion lie on both sides of zero, and span 0.17 eV."}, {"quantity": "energy for the atom to leave with its ligands", "definition": "[the surface with 2 Me₂amd on its Al atom and 2 F fewer] → [the surface without its Al atom and 3 F] + AlF(Me₂amd)₂", "eV": {"r²SCAN+rVV10": 4.56, "HSE06-D3(BJ)": 4.21, "rev-vdW-DF2": 3.91, "RPBE": 1.33, "ωB97M-V": 4.58}, "agreement": "The 4 methods with dispersion agree on the sign, and span 0.67 eV, or 15% of r²SCAN+rVV10's value. RPBE, without dispersion, has the same sign as r²SCAN+rVV10."}, {"quantity": "energy for the atom to leave as its plain halide", "definition": "[the starting surface] → [the surface without its Al atom and 3 F] + AlF₃", "eV": {"r²SCAN+rVV10": 4.39, "HSE06-D3(BJ)": 3.93, "rev-vdW-DF2": 3.69, "RPBE": 2.43, "ωB97M-V": 4.2}, "agreement": "The 4 methods with dispersion agree on the sign, and span 0.70 eV, or 16% of r²SCAN+rVV10's value. RPBE, without dispersion, has the same sign as r²SCAN+rVV10."}, {"quantity": "energy of the whole removal from this site", "definition": "[the starting surface] + 2 H(Me₂amd) → [the surface without its Al atom and 3 F] + AlF(Me₂amd)₂ + 2 HF", "eV": {"r²SCAN+rVV10": 4.59, "HSE06-D3(BJ)": 4.0, "rev-vdW-DF2": 3.93, "RPBE": 2.96, "ωB97M-V": 4.42}, "agreement": "The 4 methods with dispersion agree on the sign, and span 0.66 eV, or 14% of r²SCAN+rVV10's value. RPBE, without dispersion, has the same sign as r²SCAN+rVV10."}], "notes": ["With 2 Me₂amd, 1 of the surface's own F has gone to a new site, and that state's energy includes this, on which the methods can differ much."], "states": {"about": "All of these are r²SCAN+rVV10's, unless a key names another method. An atom's number is its place in the cell, and a bonded neighbour is any atom within about 1.3 times the sum of the covalent radii. A slab's gap and edges are those of the whole thin slab at its k-points, surface states and underside included, so they aren't the material's own. Where a molecule has no bound empty level, its LUMO is a state of its box. The dipole is the whole cell's, and is positive where its positive end is on top. Numbers differ from state to state. Positions are those of the reacting atom, its ligands and their bonded neighbours, or of the atoms around a vacancy, with the vacuum along +z.", "each": [{"state": "the starting surface", "formula": "Al₂₆F₇₈", "bonded_neighbours_Å": {"Al17": "F99 1.64, F79 1.80, F37 1.80, F102 1.83, F95 1.86"}, "bonds_that_tie_it_to_the_surface_Å": {"Al17": [1.8, 1.8, 1.83, 1.86]}, "bader_charges_e": {"Al17": 2.64}, "gap_eV": {"r²SCAN+rVV10": 6.56, "HSE06-D3(BJ)": 7.94}, "band_edges_from_the_vacuum_eV": {"r²SCAN+rVV10": {"highest_filled": -9.36, "lowest_empty": -2.8}, "HSE06-D3(BJ)": {"highest_filled": -10.57, "lowest_empty": -2.63}}, "dipole_e_Å": 0.62, "positions_Å": "Al17 8.90 16.93 15.01; F37 7.12 16.92 14.73; F79 10.69 17.07 14.83; F95 8.91 18.77 14.82; F99 8.87 16.38 16.55; F102 8.98 15.66 13.69"}, {"state": "the surface with 1 Me₂amd on its Al atom and 1 F fewer", "formula": "Al₂₆C₄H₉N₂F₇₇", "other_starts_relaxed_by_dft_lie_higher_by_eV": [0.0, 0.03, 0.05], "bonded_neighbours_Å": {"Al17": "F37 1.82, F78 1.82, F98 1.94, F94 2.04, N108 1.92, N104 1.92, C106 2.34"}, "bonds_that_tie_it_to_the_surface_Å": {"Al17": [1.82, 1.82, 1.94, 2.04]}, "ligands'_bonds_to_metal_atoms_Å": ["Me₂amd: N104–Al17 1.92, C106–Al17 2.34, N108–Al17 1.92"], "rise_from_its_starting_place_Å": 0.16, "bader_charges_e": {"Al17": 2.61, "N104": -1.46, "N108": -1.46, "sum over the ligands": -0.78}, "gap_eV": {"r²SCAN+rVV10": 3.7, "HSE06-D3(BJ)": 4.46}, "dipole_e_Å": 1.74}, {"state": "the surface with 2 Me₂amd on its Al atom and 2 F fewer", "formula": "Al₂₆C₈H₁₈N₄F₇₆", "other_starts_relaxed_by_dft_lie_higher_by_eV": [0.36, 0.36, 0.41, 0.65], "bonded_neighbours_Å": {"Al17": "F79 1.77, F100 1.79, N103 1.88, N107 1.97, N122 2.01, C105 2.34"}, "bonds_that_tie_it_to_the_surface_Å": {"Al17": [1.77, 1.79]}, "ligands'_bonds_to_metal_atoms_Å": ["Me₂amd: N103–Al17 1.88, C105–Al17 2.34, N107–Al17 1.97", "Me₂amd: N118–Al14 2.01, N122–Al10 2.14, N122–Al17 2.01"], "rise_from_its_starting_place_Å": 0.22, "bader_charges_e": {"Al17": 2.57, "N103": -1.48, "N107": -1.44, "N118": -1.4, "N122": -1.46, "sum over the ligands": -1.54}, "gap_eV": {"r²SCAN+rVV10": 3.58, "HSE06-D3(BJ)": 4.61}, "band_edges_from_the_vacuum_eV": {"r²SCAN+rVV10": {"highest_filled": -5.52, "lowest_empty": -1.94}, "HSE06-D3(BJ)": {"highest_filled": -6.12, "lowest_empty": -1.51}}, "dipole_e_Å": 2.28, "positions_Å": "Al10 11.55 17.56 13.41; Al14 8.90 19.72 13.22; Al17 8.65 16.28 15.23; F79 7.04 16.77 14.71; F100 8.88 15.45 13.65; N103 8.50 14.73 16.28; C104 8.60 13.28 16.24; C105 8.08 15.43 17.33; C106 7.52 14.82 18.57; N107 8.18 16.73 17.08; C108 7.51 17.73 17.88; H109 8.68 12.97 15.20; H110 9.50 12.92 16.76; H111 7.72 12.81 16.66; H112 7.59 15.51 19.41; H113 8.04 13.90 18.81; H114 6.47 14.58 18.41; H115 6.55 17.38 18.27; H116 8.12 18.06 18.73; H117 7.30 18.60 17.26; N118 9.36 19.49 15.17; C119 9.15 20.76 15.89; C120 10.18 18.64 15.72; C121 10.99 19.01 16.93; N122 10.37 17.34 15.18; C123 11.14 16.43 16.11; H124 8.30 21.27 15.45; H125 10.02 21.41 15.82; H126 8.92 20.57 16.94; H127 10.53 18.59 17.83; H128 11.99 18.60 16.84; H129 11.08 20.08 17.03; H130 10.66 16.39 17.09; H131 12.18 16.73 16.24; H132 11.15 15.44 15.68"}, {"state": "H(Me₂amd)", "formula": "C₄H₁₀N₂", "other_starts_relaxed_by_dft_lie_higher_by_eV": [0.05], "bonded_neighbours_Å": {"H1": "N2 1.00"}, "bader_charges_e": {"H1": 0.39, "N6": -1.24}}, {"state": "HF", "formula": "HF", "bonded_neighbours_Å": {"H1": "F2 0.92"}, "bader_charges_e": {"H1": 0.72, "F2": -0.72}}, {"state": "the surface without its Al atom and 3 F", "formula": "Al₂₅F₇₅", "other_starts_relaxed_by_dft_lie_higher_by_eV": [0.28, 0.29, 0.43, 0.45, 0.72], "bonded_neighbours_Å": {"F36": "Al21 1.72, Al14 1.96", "F92": "Al14 1.66", "Al10": "F100 1.73, F44 1.73, F66 1.75, F70 1.76, F59 1.83", "Al14": "F92 1.66, F35 1.85, F45 1.86, F66 1.86, F89 1.87, F36 1.96", "Al21": "F26 1.71, F36 1.72, F37 1.75, F42 1.80, F75 1.82", "Al23": "F76 1.71, F97 1.73, F59 1.74, F96 1.76, F34 1.80", "F96": "Al23 1.76, Al16 1.88", "Al16": "F30 1.63, F87 1.76, F88 1.80, F81 1.87, F96 1.88"}, "gap_eV": {"r²SCAN+rVV10": 6.15, "HSE06-D3(BJ)": 7.52}, "dipole_e_Å": 0.1, "positions_Å": "Al10 11.56 5.80 13.32; Al14 8.76 7.96 13.40; Al16 12.35 1.02 14.53; Al21 5.82 6.28 13.56; Al23 10.15 2.70 12.50; F36 7.53 6.43 13.46; F92 8.89 7.92 15.05; F96 10.89 2.07 13.97"}, {"state": "AlF(Me₂amd)₂", "formula": "AlC₈H₁₈N₄F", "bonded_neighbours_Å": {"Al1": "F2 1.68, N18 1.92, N3 1.92, N22 2.00, N7 2.00, C20 2.38, C5 2.38"}, "bader_charges_e": {"Al1": 2.56, "F2": -0.9, "N3": -1.46, "N7": -1.42, "N18": -1.46, "N22": -1.43}, "homo_lumo_gap_eV": {"r²SCAN+rVV10": 4.32, "HSE06-D3(BJ)": 4.81}, "positions_Å": "Al1 9.68 10.57 9.75; F2 9.97 11.30 11.23; N3 10.69 9.03 9.24; C4 11.84 8.58 8.50; C5 9.81 8.19 9.80; C6 9.99 6.71 9.83; N7 8.81 8.86 10.33; C8 7.77 8.26 11.13; H9 12.36 9.45 8.11; H10 12.55 8.02 9.12; H11 11.58 7.95 7.64; H12 10.09 6.33 8.81; H13 9.16 6.20 10.31; H14 10.92 6.45 10.35; H15 8.17 7.69 11.98; H16 7.14 9.04 11.53; H17 7.13 7.58 10.54; N18 8.34 11.29 8.58; C19 6.96 11.18 8.19; C20 9.21 12.12 8.00; C21 8.82 13.08 6.93; N22 10.42 11.95 8.50; C23 11.54 12.78 8.16; H24 6.49 10.40 8.78; H25 6.85 10.90 7.13; H26 6.40 12.11 8.35; H27 9.67 13.67 6.58; H28 8.05 13.76 7.29; H29 8.40 12.54 6.07; H30 11.86 12.66 7.12; H31 11.36 13.84 8.34; H32 12.39 12.49 8.80"}, {"state": "AlF₃", "formula": "AlF₃", "bonded_neighbours_Å": {"Al1": "F4 1.63, F3 1.63, F2 1.63"}, "bader_charges_e": {"Al1": 2.6, "F4": -0.87}}]}, "run_times": ["r²SCAN+rVV10 relaxation in our DFT code, with the learned potential PET-MAD choosing the steps, 21 runs (100 to 132 atoms): 39 to 254 s each on 16 vCPUs (AMD EPYC, Intel Xeon).", "r²SCAN+rVV10 single point in our DFT code, with a search for lower electronic states, 21 runs (100 to 132 atoms): 46 to 218 s each on 16 vCPUs (AMD EPYC, Intel Xeon).", "search for low forms with the learned potential PET-MAD and D3(BJ), 5 runs (100 to 132 atoms): 1,633 to 4,586 s each on 16 vCPUs (AMD EPYC, Intel Xeon).", "search for low forms with the learned potential PET-MAD and D3(BJ), 4 runs (100 to 104 atoms): 1,318 to 2,254 s each on 32 vCPUs (AMD EPYC).", "rev-vdW-DF2 single point in our DFT code, with a search for lower electronic states, 5 runs (100 to 132 atoms): 31 to 178 s each on 16 vCPUs (AMD EPYC, Intel Xeon).", "RPBE single point in our DFT code, with a search for lower electronic states, 5 runs (100 to 132 atoms): 21 to 107 s each on 16 vCPUs (AMD EPYC, Intel Xeon).", "HSE06-D3(BJ) single point in our DFT code, with a search for lower electronic states, 2 runs (100 to 104 atoms): 11 s each on one H200.", "ωB97M-V single point in our DFT code, with a search for lower electronic states, 2 runs (100 to 104 atoms): 31 to 33 s each on one H200.", "HSE06-D3(BJ) single point in our DFT code, with a search for lower electronic states (118 atoms): 320 s on 16 vCPUs (AMD EPYC).", "ωB97M-V single point in our DFT code, with a search for lower electronic states (118 atoms): 1,139 s on 16 vCPUs (Intel Xeon).", "HSE06-D3(BJ) single point in our DFT code, with a search for lower electronic states, 2 runs (100 to 132 atoms): 16 to 17 s each on one H100.", "ωB97M-V single point in our DFT code, with a search for lower electronic states, 2 runs (100 to 132 atoms): 31 to 36 s each on one H100.", "search for a molecule's low forms with the learned potential OrbMol-v2, 4 runs (2 to 32 atoms): 16 to 201 s each on 8 vCPUs (AMD EPYC).", "r²SCAN+rVV10 relaxation of a molecule in our DFT code, with the learned potential OrbMol-v2 choosing the steps, 5 runs (2 to 32 atoms): 12 to 93 s each on 16 vCPUs (AMD EPYC).", "r²SCAN+rVV10 single point of a molecule in our DFT code, with a search for lower electronic states, 4 runs (2 to 16 atoms): 29 to 47 s each on 8 vCPUs (AMD EPYC).", "rev-vdW-DF2 single point of a molecule in our DFT code, with a search for lower electronic states, 3 runs (2 to 16 atoms): 18 to 47 s each on 8 vCPUs (AMD EPYC).", "RPBE single point of a molecule in our DFT code, with a search for lower electronic states, 3 runs (2 to 16 atoms): 9 to 29 s each on 8 vCPUs (AMD EPYC).", "HSE06-D3(BJ) single point of a molecule in our DFT code, with a search for lower electronic states, 2 runs (16 to 32 atoms): 27 to 95 s each on 16 vCPUs (AMD EPYC, Intel Xeon).", "ωB97M-V single point of a molecule in our DFT code, with a search for lower electronic states, 2 runs (16 to 32 atoms): 129 to 663 s each on 16 vCPUs (AMD EPYC, Intel Xeon).", "HSE06-D3(BJ) single point of a molecule in our DFT code, with a search for lower electronic states, 2 runs (2 to 4 atoms): 19 to 20 s each on 8 vCPUs (AMD EPYC).", "ωB97M-V single point of a molecule in our DFT code, with a search for lower electronic states, 2 runs (2 to 4 atoms): 63 to 66 s each on 8 vCPUs (AMD EPYC).", "r²SCAN+rVV10 single point of a molecule in our DFT code, with a search for lower electronic states (32 atoms): 78 s on 16 vCPUs (Intel Xeon).", "rev-vdW-DF2 single point of a molecule in our DFT code, with a search for lower electronic states (32 atoms): 58 s on 16 vCPUs (Intel Xeon).", "RPBE single point of a molecule in our DFT code, with a search for lower electronic states (32 atoms): 30 s on 16 vCPUs (Intel Xeon)."]}